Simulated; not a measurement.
{"reaction": "[Mo(H₂O)₆]³⁺ + C₄H₄O₆²⁻ ⇌ [Mo(C₄H₄O₆)(H₂O)₃]⁺ + 3 H₂O", "what": "Binding of C₄H₄O₆²⁻, to give Mo(III) with 1 × L-tartrate, at a net charge of +1", "ligand": {"name": "L-tartrate", "as_a_neutral_molecule": "C₄H₆O₆", "SMILES_without_its_movable_protons,_and_with_its_donors_numbered": "[O-:2]C(=[O:3])[C@H]([O-:1])[C@@H]([O-:6])C([O-:4])=[O:5]"}, "about": "An equilibrium in water at 25 °C and infinite dilution, of the sort that decides what wet etches, cleans and polishes dissolve and keep in solution. A complex here has one central atom, and is given in its lowest form found, with whatever number of bound waters that has. Ions and ligands are crossed to fill series, so many of these species would really precipitate, polymerise or react further, or form too slowly to be seen, and none of that is considered.", "series": ["Binding of C₄H₄O₆²⁻, to give M(III) with 1 × L-tartrate, at a net charge of +1", "Binding of L, with a charge of −2, to give Mo(III) with 1 × L, at a net charge of +1", "Binding of C₄H₄O₆²⁻, to give Mo(III) with n × L-tartrate, at a net charge of +3 − 2n"], "method": {"solvent": "There are two models of the water, both inside a continuum. The fuller one gives each solute 12 explicit outer waters, beyond any that are bound to its centre. The other has no outer waters. The continuum has no hydrogen bonds, and hydrates small or highly charged ions too weakly, so without outer waters a reaction that neutralises charge is often too favourable by many powers of ten.", "structures": "The learned potential OrbMol-v2, with a cheap continuum and corrections from DFT, searched the number of bound waters, the donors, the protons' places, the shape and the conformation. The lowest forms were then relaxed in B3LYP-D4 by PySCF, in C-PCM water with SMD's radii, with def2-SVP on H to F, def2-TZVP on heavier atoms (less the main groups' f functions), and diffuse functions on N, chalcogens and halogens. They were ranked by their free energy in ωB97M-V, the main method, less 8 kJ/mol for each bound water, which is our estimate of its gain from outer waters. The lowest was given outer waters, as were any close second and any likely form with one or two more bound waters, which may last only among outer ones. The lowest of those was then taken, by that method and the potential's vibrations, or by DFT's own where those were in doubt. It's used in every method. The model with no outer waters uses the form from which that cluster was begun, which needn't be its own lowest. Except under its clusters, a species is described below as it is with no outer waters.", "outer_waters": "The learned potential searched about 250 arrangements of the outer waters on that form, and B3LYP-D4 relaxed the whole of the likeliest cluster in which the solute keeps its protons and ligands. Its vibrations are from one-sided differences of DFT's forces, less the potential's estimate of their anharmonic error. A solute X has the chemical potential of X(H₂O)₁₂, less that of (H₂O)₁₂ at a twelfth of the liquid's concentration. One minimum so stands for the liquid's many arrangements. Bound waters may come off as it relaxes, which leaves more than 12 outer ones, and those further ones are subtracted at water's own chemical potential. The solute's conformation isn't searched again among the waters, so it may keep an inner hydrogen bond that they would really open. A free ligand, or an ion with only water's ligands, usually has the mean of two or three independent searches. Any CCSD(T) value with outer waters is ωB97M-V's, plus what CCSD(T) changes in the reaction without them, in which each proton is for this counted as H₃O⁺ less H₂O. There is none if a species has another form among the waters.", "free_energies": "All methods share the terms for nuclear motion: a rigid rotor with B3LYP-D4's unscaled harmonic vibrations, from differences of its forces, with Grimme's free-rotor entropy for modes under about 100 cm⁻¹. Small imaginary wavenumbers, which waters' nearly free turns often give, count as real. The terms include the spin's multiplicity and the symmetry number, which for a complex and its clusters is that of its donors on the nearest ideal polyhedron, halved if it's chiral and its ligand isn't. A linear complex has the whole molecule's, if that is larger. Other forms, conformers and orbital degeneracy aren't counted. Solutes are at 1 mol/L, and water is the pure liquid.", "stand_ins": "So it searched again, with a closed-shell element standing in for the centre, for the outer waters of [Mo(H₂O)₆]³⁺, and for the outer waters of [Mo(C₄H₄O₆)(H₂O)₃]⁺. DFT relaxed both results with the real element, and the second was taken if it was clearly lower or a new form.", "energies": "Final energies are single points by PySCF, in the def2-TZVPD basis with density fitting, in SMD's continuum of water at 25 °C, with SMD18's radii for Br and I and at least 2 Å for each metal. Elements past Kr have def2's scalar-relativistic core potentials, and there is no other relativity, no spin–orbit coupling and no counterpoise correction. The second continuum is C-PCM, with 1.2 times the van der Waals radii (1.32 Å for H, and at least 2.4 Å for metals) and no surface tensions. The values in a vacuum are on the same structures. There most ions with two or more negative charges don't bind their last electrons, which only the basis holds in. Open shells are unrestricted. Several fillings of the centre's open shell were tried where its levels lie close.", "water": "With outer waters, a water molecule's chemical potential is the step from (H₂O)₁₂ to (H₂O)₁₃, by the means of about 16 searches of each. Without them, it's that of one molecule in the continuum, at 55.34 mol/L.", "properties": "Charges, spins and Wiberg's bond orders are of ωB97M-V's orbitals in SMD, in intrinsic atomic orbitals that are built on the free atoms' Hartree–Fock orbitals. The frontier levels are that calculation's too, where the lowest empty one is often a diffuse state, and the dipole is about the centre of mass.", "tests": "Of 464 species that were searched again with twice the starts, 13 came out over 14 kJ/mol lower with outer waters, which is 2.5 powers of ten in a constant, and 13 as much higher. The largest fall was 25 kJ/mol. Of 925 searches of outer waters on ions that had several, 1 ended over 25 kJ/mol above their middle one, or the lower of two. Such a stray is left out, but wouldn't be noticed in a complex with a ligand, which nearly always has only one. In 189 reactions with no outer waters, ωB97M-V/def2-QZVPPD was 2.9 kJ/mol from the main method on average (4.2% of their free energies' mean size). In 189 reactions with no outer waters, ωB97M-V by Psi4 was 0.9 kJ/mol from the main method on average (1.3% of their free energies' mean size).", "runs": "The runs below include those on rival forms, whose warnings needn't apply to the forms that are used."}, "results": [{"model": "with 12 outer waters", "equation": "[Mo(H₂O)₆]³⁺ + C₄H₄O₆²⁻ ⇌ [Mo(C₄H₄O₆)(H₂O)₃]⁺ + 3 H₂O", "known_error": "Against 553 binding constants that were measured, or follow from measured constants, ωB97M-V's values with 12 outer waters were 2.5 powers of ten off on average (50% of their mean size), with a mean error of +1.8. The other methods' average misses were: PBE0-D3(BJ) 3.3, r²SCAN-D4 2.9, CCSD(T) 2.5 (on 131). Between like-charged cases that differ only in the ion or the ligand, the 2741 changes were off by 67% of their measured mean size, and 92% of the 1754 of a power of ten or more had the right sign. Within one oxidation state, the 2708 changes were off by 67% of their measured mean size, and 92% of the 1736 of a power of ten or more had the right sign. The check of ωB97M-V, whose marks were 2 powers of ten, 50% and 85%, was missed. For the 80 with a ligand that we class, like this one, as binding by three or more donors, the mean error was +6.2, with a standard deviation of 4.0. For the 22 with this case's charges, the mean error was +1.6, with a standard deviation of 1.7. For the 13 with this ligand, the mean error was +1.7, with a standard deviation of 2.1. Too few have this ion to give an error for those.", "scatter": "Independent searches of one solute's outer waters scatter by about 6 kJ/mol, which here is a standard deviation of about 1.3 in the value.", "log₁₀ K of binding": {"ωB97M-V": 7.6, "PBE0-D3(BJ)": 11.1, "r²SCAN-D4": 9.9}, "agreement": "The 3 methods agree in sign, and span 3.5, or 46% of ωB97M-V's value. They share the structures and the model of the water, whose errors aren't in that spread."}, {"model": "with no outer waters", "equation": "[Mo(H₂O)₆]³⁺ + C₄H₄O₆²⁻ ⇌ [Mo(C₄H₄O₆)(H₂O)₃]⁺ + 3 H₂O", "known_error": "Against 553 binding constants that were measured, or follow from measured constants, ωB97M-V's values with no outer waters were 9.3 powers of ten off on average (185% of their mean size), with a mean error of +9.3. The other methods' average misses were: PBE0-D3(BJ) 10.0, r²SCAN-D4 10.1, LC-ωPBE-D3(BJ) 10.4, CCSD(T) 9.1 (on 188). Between like-charged cases that differ only in the ion or the ligand, the 2741 changes were off by 121% of their measured mean size, and 93% of the 1754 of a power of ten or more had the right sign. Within one oxidation state, the 2708 changes were off by 120% of their measured mean size, and 93% of the 1736 of a power of ten or more had the right sign. The check of ωB97M-V, whose marks were 2 powers of ten, 50% and 85%, was missed. For the 80 with a ligand that we class, like this one, as binding by three or more donors, the mean error was +16.8, with a standard deviation of 9.9. For the 22 with this case's charges, the mean error was +14.4, with a standard deviation of 6.3. For the 13 with this ligand, the mean error was +6.7, with a standard deviation of 3.4. Too few have this ion to give an error for those.", "log₁₀ K of binding": {"ωB97M-V": 18.0, "PBE0-D3(BJ)": 18.9, "r²SCAN-D4": 18.6, "LC-ωPBE-D3(BJ)": 18.8}, "agreement": "The 4 methods agree in sign, and span 0.9, or 5% of ωB97M-V's value. They share the structures and the model of the water, whose errors aren't in that spread.", "in_another_continuum": {"ωB97M-V in C-PCM": 29.3}}], "free_energy's_parts_kJ_per_mol": {"ωB97M-V energy in a vacuum": -2221.0, "ωB97M-V SMD solvation": 2158.3, "B3LYP-D4 nuclear motion, with spin and symmetry": -40.1, "total with no outer waters": -102.8, "ωB97M-V change to the model with outer waters": 59.5, "total with 12 outer waters": -43.3}, "species": [{"species": "[Mo(H₂O)₆]³⁺", "spin": "quartet", "spins_tried": ["quartet"], "ωB97M-V_⟨S²⟩": 3.757, "coordination_number": 6, "shape": "octahedral", "bonds_to_the_centre": [{"donor": "H₂O", "B3LYP-D4_lengths_Å": [2.133, 2.134, 2.134, 2.136, 2.136, 2.136], "ωB97M-V_bond_orders": [0.38, 0.38, 0.38, 0.38, 0.38, 0.38]}], "ωB97M-V_charges_e": {"Mo": 1.62, "H₂O, on average": 0.23}, "ωB97M-V_spin_on_the_centre": 2.89, "most_positive_proton": {"on": "O", "ωB97M-V_charge_e": 0.454, "B3LYP-D4_bond_length_Å": 0.974}, "ωB97M-V_levels_eV": {"highest filled": -9.803, "lowest empty": 0.199}, "ωB97M-V_dipole_D": 5.13, "ωB97M-V_SMD_solvation_energy_kJ_per_mol": -1944.8, "B3LYP-D4_zero_point_energy_kJ_per_mol": 392.1, "symmetry_number": 24, "searched": {"relaxations by the learned potential": 264, "constitutions ranked by DFT": 4, "forms that DFT began to relax": 4}, "its_clusters_with_outer_waters": [{"hydrogen_bonds_given_to_the_outer_waters": 12, "hydrogen_bonds_taken_from_them": 3, "ωB97M-V_charge_on_them_e": 0.94, "B3LYP-D4_bonds_to_the_centre_Å": {"H₂O": [2.128, 2.128, 2.134, 2.15, 2.156, 2.162]}, "ωB97M-V_chemical_potential_less_that_with_no_outer_waters_kJ_per_mol": -83.3}, {"hydrogen_bonds_given_to_the_outer_waters": 12, "hydrogen_bonds_taken_from_them": 3, "ωB97M-V_charge_on_them_e": 0.89, "B3LYP-D4_bonds_to_the_centre_Å": {"H₂O": [2.122, 2.141, 2.144, 2.147, 2.154, 2.155]}, "ωB97M-V_chemical_potential_less_that_with_no_outer_waters_kJ_per_mol": -73.2}, {"hydrogen_bonds_given_to_the_outer_waters": 12, "hydrogen_bonds_taken_from_them": 3, "ωB97M-V_charge_on_them_e": 0.94, "B3LYP-D4_bonds_to_the_centre_Å": {"H₂O": [2.114, 2.132, 2.141, 2.143, 2.169, 2.171]}, "ωB97M-V_chemical_potential_less_that_with_no_outer_waters_kJ_per_mol": -76.7}]}, {"species": "C₄H₄O₆²⁻", "spin": "singlet", "the_ligands'_movable_protons_are_on": {"alcohol O": 2}, "most_positive_proton": {"on": "O", "ωB97M-V_charge_e": 0.388, "B3LYP-D4_bond_length_Å": 0.979}, "ωB97M-V_most_negative_donor's_charge_e": -0.76, "ωB97M-V_levels_eV": {"highest filled": -9.441, "lowest empty": 1.04}, "ωB97M-V_dipole_D": 1.06, "ωB97M-V_SMD_solvation_energy_kJ_per_mol": -818.2, "B3LYP-D4_zero_point_energy_kJ_per_mol": 233.3, "symmetry_number": 2, "searched": {"relaxations by the learned potential": 220, "constitutions ranked by DFT": 2, "forms that DFT began to relax": 2}, "its_clusters_with_outer_waters": [{"hydrogen_bonds_given_to_the_outer_waters": 0, "hydrogen_bonds_taken_from_them": 10, "ωB97M-V_charge_on_them_e": -0.6, "ωB97M-V_chemical_potential_less_that_with_no_outer_waters_kJ_per_mol": -13.2}, {"hydrogen_bonds_given_to_the_outer_waters": 0, "hydrogen_bonds_taken_from_them": 9, "ωB97M-V_charge_on_them_e": -0.59, "ωB97M-V_chemical_potential_less_that_with_no_outer_waters_kJ_per_mol": -13.2}, {"hydrogen_bonds_given_to_the_outer_waters": 0, "hydrogen_bonds_taken_from_them": 9, "ωB97M-V_charge_on_them_e": -0.6, "ωB97M-V_chemical_potential_less_that_with_no_outer_waters_kJ_per_mol": -10.6}]}, {"species": "[Mo(C₄H₄O₆)(H₂O)₃]⁺", "spin": "quartet", "spins_tried": ["quartet"], "ωB97M-V_⟨S²⟩": 3.758, "coordination_number": 6, "shape": "octahedral", "opposite_each_other": ["H₂O and alcohol OH of C₄H₄O₆", "H₂O and carboxyl O of C₄H₄O₆", "H₂O and carboxyl O of C₄H₄O₆"], "bonds_to_the_centre": [{"donor": "carboxyl O of C₄H₄O₆", "B3LYP-D4_lengths_Å": [2.062, 2.072], "ωB97M-V_bond_orders": [0.48, 0.48]}, {"donor": "alcohol OH of C₄H₄O₆", "B3LYP-D4_lengths_Å": [2.143], "ωB97M-V_bond_orders": [0.35]}, {"donor": "H₂O", "B3LYP-D4_lengths_Å": [2.149, 2.172, 2.175], "ωB97M-V_bond_orders": [0.36, 0.32, 0.32]}], "ωB97M-V_charges_e": {"Mo": 1.52, "C₄H₄O₆": -1.14, "H₂O, on average": 0.21}, "ωB97M-V_spin_on_the_centre": 2.85, "the_ligands'_movable_protons_are_on": {"alcohol O, bound to the centre": 1, "alcohol O": 1}, "most_positive_proton": {"on": "O", "ωB97M-V_charge_e": 0.45, "B3LYP-D4_bond_length_Å": 0.974}, "ωB97M-V_levels_eV": {"highest filled": -8.891, "lowest empty": 0.407}, "ωB97M-V_dipole_D": 26.92, "ωB97M-V_SMD_solvation_energy_kJ_per_mol": -512.3, "B3LYP-D4_zero_point_energy_kJ_per_mol": 438.6, "symmetry_number": 1, "searched": {"relaxations by the learned potential": 264, "constitutions ranked by DFT": 32, "forms that DFT began to relax": 9}, "other_forms": [{"form": "[Mo(C₄H₄O₆)(H₂O)₄]⁺", "spin": "quartet", "shape": "octahedral", "donors": {"carboxyl O of C₄H₄O₆": 1, "alcohol O of C₄H₄O₆": 1, "H₂O": 4}, "the_ligands'_movable_protons_are_on": {"alcohol O": 1, "carboxyl O": 1}, "free_energy_above_it_with_no_outer_waters_kJ_per_mol": {"ωB97M-V": 7.5, "PBE0-D3(BJ)": 6.0, "r²SCAN-D4": 4.5, "LC-ωPBE-D3(BJ)": 10.4}}, {"form": "[Mo(C₄H₅O₆)(OH)(H₂O)₄]⁺", "spin": "quartet", "shape": "octahedral", "donors": {"carboxyl O of C₄H₅O₆": 1, "H₂O": 4, "OH": 1}, "the_ligands'_movable_protons_are_on": {"alcohol O": 2, "carboxyl O": 1}, "free_energy_above_it_with_no_outer_waters_kJ_per_mol": {"ωB97M-V": 29.6, "PBE0-D3(BJ)": 28.5, "r²SCAN-D4": 23.6, "LC-ωPBE-D3(BJ)": 37.8}}], "B3LYP-D4_harmonic_wavenumbers_cm⁻¹": "62 66 67 91 93 99 115 119 128 136 138 150 211 223 264 282 328 342 353 377 384 389 404 421 440 442 455 458 495 545 561 635 643 648 683 736 771 868 878 961 1032 1042 1138 1196 1211 1301 1310 1324 1346 1415 1431 1580 1583 1586 1664 1703 2989 3138 3676 3698 3714 3716 3718 3788 3788 3790", "B3LYP-D4_atoms_Å": "Mo 0.000 0.000 0.000; O 1.988 -0.386 0.438; C 2.505 0.187 1.484; O 3.682 0.104 1.815; C 1.519 1.046 2.291; O 0.218 0.455 2.083; C 1.495 2.522 1.834; O 2.652 3.165 2.305; C 1.318 2.752 0.317; O 0.536 1.961 -0.343; O 1.887 3.722 -0.184; H 1.768 1.009 3.359; H 0.589 2.964 2.295; O -0.547 -2.078 0.310; O -2.119 0.437 -0.220; O 0.123 -0.448 -2.098; H -0.480 0.932 2.570; H 2.890 3.837 1.639; H -1.400 -2.262 0.743; H 0.110 -2.646 0.749; H -2.364 1.370 -0.343; H -2.621 -0.067 -0.885; H 0.023 0.290 -2.725; H -0.411 -1.184 -2.445", "forms_compared_with_outer_waters": {"about": "Each is from its own search, and as DFT left it. Their free energies are by ωB97M-V and the learned potential's vibrations, and are unsure by about 10 kJ/mol. ", "forms": [{"form": "[Mo(C₄H₄O₆)(H₂O)₃]⁺", "spin": "quartet", "shape": "octahedral", "donors": {"carboxyl O of C₄H₄O₆": 2, "alcohol OH of C₄H₄O₆": 1, "H₂O": 3}, "the_ligands'_movable_protons_are_on": {"alcohol O, bound to the centre": 1, "alcohol O": 1}, "free_energy_kJ_per_mol": 0}, {"form": "[Mo(C₄H₄O₆)(H₂O)₄]⁺", "spin": "quartet", "shape": "octahedral", "donors": {"carboxyl O of C₄H₄O₆": 1, "alcohol O of C₄H₄O₆": 1, "H₂O": 4}, "the_ligands'_movable_protons_are_on": {"alcohol O": 1, "carboxyl O": 1}, "free_energy_kJ_per_mol": 8}, {"form": "[Mo(C₄H₅O₆)(OH)(H₂O)₄]⁺", "spin": "quartet", "shape": "octahedral", "donors": {"carboxyl O of C₄H₅O₆": 1, "H₂O": 4, "OH": 1}, "the_ligands'_movable_protons_are_on": {"alcohol O": 2, "carboxyl O": 1}, "free_energy_kJ_per_mol": 28}]}, "its_clusters_with_outer_waters": [{"hydrogen_bonds_given_to_the_outer_waters": 5, "hydrogen_bonds_taken_from_them": 4, "ωB97M-V_charge_on_them_e": 0.41, "B3LYP-D4_bonds_to_the_centre_Å": {"carboxyl O of C₄H₄O₆": [2.069, 2.101], "alcohol OH of C₄H₄O₆": [2.132], "H₂O": [2.135, 2.144, 2.157]}, "ωB97M-V_chemical_potential_less_that_with_no_outer_waters_kJ_per_mol": -57.6}], "the_first_cluster's_B3LYP-D4_atoms_Å": "Mo 0.000 0.000 0.000; O 2.025 -0.289 0.478; C 2.585 0.604 1.231; O 3.769 0.577 1.573; C 1.649 1.740 1.675; O 0.301 1.258 1.695; C 1.702 2.967 0.745; O 2.980 3.556 0.833; C 1.310 2.713 -0.725; O 0.606 1.688 -1.031; O 1.651 3.563 -1.564; H 1.937 2.065 2.684; H 0.925 3.659 1.123; O -0.665 -1.757 1.014; O -2.081 0.433 -0.364; O 0.020 -1.128 -1.824; H 0.059 0.823 2.653; H 3.070 4.171 0.085; H -1.324 -1.633 1.756; H 0.038 -2.379 1.359; H -2.253 1.294 -0.857; H -2.585 -0.263 -0.817; H -0.176 -0.577 -2.652; H -0.545 -1.917 -1.861; O -0.424 0.341 -3.940; H -0.413 1.313 -3.767; H -1.290 0.163 -4.338; O 1.603 -1.678 4.165; H 1.547 -2.280 3.386; H 2.527 -1.326 4.183; O 3.205 -2.750 0.182; H 3.039 -3.088 -0.711; H 2.876 -1.821 0.171; O 1.266 -3.312 1.967; H 2.009 -3.255 1.308; H 1.087 -4.255 2.103; O 4.105 -0.556 4.143; H 4.110 -0.133 3.259; H 4.832 -1.197 4.117; O -0.255 0.239 3.867; H -1.073 -0.284 3.678; H 0.452 -0.450 4.007; O -2.286 -1.414 3.098; H -3.216 -1.163 2.989; H -2.269 -2.203 3.709; O -2.072 -3.483 4.786; H -1.919 -4.321 4.324; H -1.239 -3.313 5.299; O -0.400 3.067 -3.414; H -0.468 3.709 -4.137; H 0.404 3.313 -2.897; O 0.188 -2.847 6.175; H 0.674 -3.599 6.546; H 0.796 -2.449 5.502; O -1.816 3.314 1.267; H -1.138 2.639 1.452; H -1.981 3.226 0.308; O -2.359 2.778 -1.504; H -3.223 3.038 -1.859; H -1.702 2.936 -2.229"}], "run_times": ["a search by a learned potential (OrbMol-v2, with a cheap continuum), with single points by B3LYP-D4 in C-PCM water in PySCF, 2 runs (3 to 19 atoms): 18 to 160 s each on 8 vCPUs (AMD EPYC).", "relaxation of the likeliest forms by B3LYP-D4 in C-PCM water, in PySCF, 2 runs (14 to 19 atoms): 79 to 290 s each on 8 vCPUs (AMD EPYC).", "a search by a learned potential (OrbMol-v2, with a cheap continuum), with single points and forces by B3LYP-D4 in C-PCM water in PySCF (19 atoms): 157 s on 8 vCPUs (AMD EPYC).", "relaxation of the likeliest forms by B3LYP-D4 in C-PCM water, in PySCF (3 atoms): 17 s on 4 vCPUs (AMD EPYC).", "vibrations by B3LYP-D4 in C-PCM water, in PySCF (3 atoms): 5 s on 4 vCPUs (AMD EPYC).", "def2-TZVPD single points in PySCF, in four functionals in SMD water, and in ωB97M-V also in C-PCM and a vacuum, 6 runs (3 to 19 atoms): 11 to 615 s each on 4 vCPUs (AMD EPYC, Intel Xeon).", "vibrations by B3LYP-D4 in C-PCM water, in PySCF, 3 runs (14 to 24 atoms): 124 to 1,856 s each on 16 vCPUs (AMD EPYC, Intel Xeon).", "a search of outer waters by a learned potential (OrbMol-v2, with a cheap continuum), 9 runs (50 to 66 atoms): 555 to 1,711 s each on 32 vCPUs (AMD EPYC, Intel Xeon).", "relaxation with outer waters by B3LYP-D4 in C-PCM water, in PySCF, 9 runs (50 to 55 atoms): 902 to 1,372 s each on 16 vCPUs (AMD EPYC, Intel Xeon).", "a search of outer waters by a learned potential (OrbMol-v2, with a cheap continuum), with a closed-shell stand-in for the centre, 6 runs (55 to 66 atoms): 1,007 to 1,913 s each on 32 vCPUs (AMD EPYC, Intel Xeon).", "vibrations with outer waters by B3LYP-D4 in C-PCM water, in PySCF, 20 runs (50 to 60 atoms): 1,319 to 4,613 s each on 32 vCPUs (AMD EPYC, Intel Xeon).", "def2-TZVPD single points in PySCF, in three functionals in SMD water, 6 runs (50 to 55 atoms): 1,059 to 1,323 s each on 16 vCPUs (AMD EPYC, Intel Xeon).", "a search by a learned potential (OrbMol-v2, with a cheap continuum), with single points by B3LYP-D4 in C-PCM water in PySCF (14 atoms): 129 s on 16 vCPUs (AMD EPYC).", "a search by a learned potential (OrbMol-v2, with a cheap continuum), with single points and forces by B3LYP-D4 in C-PCM water in PySCF (30 atoms): 3,394 s on 16 vCPUs (AMD EPYC).", "relaxation of the likeliest forms by B3LYP-D4 in C-PCM water, in PySCF (30 atoms): 1,504 s on 16 vCPUs (AMD EPYC).", "def2-TZVPD single points in PySCF, in four functionals in SMD water, and in ωB97M-V also in C-PCM and a vacuum, 4 runs (24 to 30 atoms): 855 to 1,754 s each on 8 vCPUs (AMD EPYC, Intel Xeon).", "vibrations by B3LYP-D4 in C-PCM water, in PySCF, 2 runs (27 to 30 atoms): 802 to 1,091 s each on 32 vCPUs (AMD EPYC).", "relaxation with outer waters by B3LYP-D4 in C-PCM water, in PySCF, 6 runs (60 to 66 atoms): 1,392 to 3,505 s each on 32 vCPUs (AMD EPYC, Intel Xeon).", "def2-TZVPD single points in PySCF, in three functionals in SMD water, 3 runs (60 to 66 atoms): 2,030 to 2,356 s each on 32 vCPUs (AMD EPYC)."]}